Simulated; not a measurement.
{"formula": "HfZr2P", "space_group": "Cmcm", "property": "optical response and colour of a metal", "method": {"name": "r²SCAN", "program": "dft", "known_error": "In our tests on 21 metals, its reflectance near 633 nm missed the measured one by 4 percentage points in the median, but by 19 to 28 in copper, TiN and AuAl₂, and in an earlier test by 38 in VN."}, "notes": ["The spectrum is that of independent particles, without local fields or spin–orbit coupling. The free electrons' damping isn't calculated, but taken as 0.1 eV. The transitions between bands are smeared by 0.1 eV, and their lifetimes, which would smooth peaks and dips, are left out.", "A reflectance is a flat surface's at normal incidence, and the colour is that of its mirror reflection in daylight. They and ε are means over polarisations. The film is free-standing and has that mean ε, and the sunlight is AM1.5G. The sphere is far smaller than the wavelength, and a value for a range is a mean over photon energy.", "The lowest plasmon is taken as the first energy at which ε₁ rises through zero with an ε₂ under 2, or under 5 if that zero is sharp. The strongest peak of energy loss can lie far higher. Over 8 eV ε₁ often grazes zero, so the plasmon can be many eV wide, and another zero could have counted. Its energy hasn't been tested against measurement."], "structure": {"cell": {"a": 3.571, "b": 10.411, "c": 8.492}, "sites": [["Hf", "4c", 0, 0.065, 0.25], ["Zr", "8f", 0, 0.3624, 0.0436], ["P", "4c", 0, 0.7677, 0.25]], "relaxed_in": "r²SCAN", "starting_structure": "a calculated one from the Alexandria database"}, "values": {"unscreened_plasma_energy_of_free_electrons_eV": 2.94, "least_unscreened_plasma_energy_over_polarisations_eV": 2.5, "polarisation_of_plasmon_and_onset": "along a", "lowest_plasmon_eV": 18.3, "interband_onset_eV": null, "reflectance_percent": {"450 nm": 50, "550 nm": 54, "633 nm": 55, "650 nm": 56}, "permittivity_at_633_nm": {"ε1": 2.2, "ε2": 25}, "interband_ε2": {"0.5 eV": 29, "0.75 eV": 25, "1 eV": 25, "1.25 eV": 27, "1.5 eV": 30, "2 eV": 24, "3 eV": 15, "5 eV": 11}, "colour_CIELAB": {"L*": 78, "a*": 0, "b*": 4, "C*": 4}, "sunlight_absorbed_by_an_opaque_piece_percent": 46, "daylight_through_a_10_nm_film_percent": 21, "width_of_hyperbolic_range_eV": 0.0, "absorption_of_a_small_sphere_in_water_um2_per_um3": {"400 to 700 nm": 13, "700 to 1350 nm": 3.9}, "mean_interband_ε2_from_800_to_2500_nm": 27}, "ground_state": {"method": "r²SCAN", "program": "dft", "energy_above_hull_meV_per_atom": 46, "magnetic_order": "none"}, "notes_on_the_results": {"notes": ["The free electrons' plasma energy is 2.94 eV (3.6 along a, 2.5 along b and 2.5 along c). The plasmon is given for light polarised along a, where the crystal conducts best. That polarisation's ε₁ first rises through zero at 0.79 eV, but with an ε₂ of 21 that is too damped to count as a plasmon. The lowest zero that is sharp, or has little loss, is the plasmon at 18.30 eV.", "Up to 8 eV, the mean ε₂ of the transitions between bands has a local peak of 31 at 1.5 eV. For light polarised along a, the ε₂ of the transitions between bands is already over 1 at 0.3 eV, the lowest energy that is looked at, so no onset is given. A clear window, in which it stays under 1 just above the plasmon, is looked for only where the plasmon lies under 5 eV.", "At 633 nm, by axis, ε is 1.5 + 18i along a, 1.8 + 36i along b and 3.2 + 21i along c. Depending on the polarisation, it reflects 51% along a, 62% along b and 52% along c, a contrast of 11 points.", "The absorption of a small sphere of it in water has no strong, clear peak between 0.5 and 5 eV, but rises to 44 μm² per μm³ by 5 eV. The sphere's plasmon needs ε₁ near −3.5 and a small ε₂.", "From 2.01 eV to 3.12 eV, ε₁ is negative for one polarisation and positive for another, and that is the widest of several such stretches. But to count as hyperbolic it has to be larger in size than ε₂ in both, and no such range is 0.05 eV wide. Within that stretch it comes nearest at 2.47 eV, where ε is 3.5 + 14i along a, −4.5 + 18i along b and 2.2 + 18i along c."]}, "run_times": {"this_property": ["r²SCAN single point with independent-particle optics (8 atoms, 432 k-points, 216-point k-mesh for the optics, 132 bands, k·p interpolation between the k-points): 85 s on 4 vCPUs (AMD EPYC)."]}}